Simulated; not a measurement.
{"film": "amorphous In–Ga–Zn oxide (In:Ga:Zn = 5:1:6)", "defect": "one added H", "method": "Plane-wave PAW DFT in VASP 6.6.1, with the potentials In_d, Ga_d_GW, Zn, O and H, at 450 eV, in a periodic amorphous cell of about 72 metal atoms, made self-consistent at the one k-point (¼, ¼, ¼). Each run begins with a rough one in PBEsol, which in a charged cell gives a BRMIX warning, as it starts from neutral atoms. Every run is a single point at a structure that r²SCAN relaxed in our DFT code, in a cell that a learned potential had quenched. A defect's structure is a minimum from a search about one site. It needn't be the lowest there, nor its charge the stable one. The cell has one defect for about 100 O, and a uniform background cancels any charge. Its O are matched to the perfect film's by the least movement, which also names any vacant site, and a distance from the defect is from the nearest of that site and its H. r²SCAN and LAK are meta-GGAs, and HSE06 is a screened hybrid. A quadrupole coupling, as NMR sees it, is C_Q = eQV_zz/h, where V_zz is the largest principal value in size of the electric field gradient at the nucleus, with the atoms at rest and no spin. η is that tensor's asymmetry, from 0 to 1, and near 1 the sign of C_Q means little. Q is 2.85783 for ²H, −25.58 for ¹⁷O, 772 for ¹¹⁵In, 107 for ⁷¹Ga and 122 for ⁶⁷Zn, in mb (Pyykkö, Mol. Phys. 116, 1328, 2018), the last good to 8%. The cores are frozen, so their polarisation is left out. The atoms described are any H, any hydroxyl's O, the nearest metal to any H on metal and, where electrons are trapped, the nearby metal or pair of metals whose spheres gain most s electrons in r²SCAN. Beside an H, those must also match the metals that hold the electrons in our DFT code. If that leaves no O or no metal, the most changed one is added, which is that within 4 Å whose 1s level the defect moves most, up or down. In, Ga and Zn count as bonded to O within 2.65, 2.35 and 2.5 Å, and to H within 2.45, 2.2 and 2.25, and H to O within 1.3.", "film's_making": "The film is modelled by 7 cubic, periodic and stoichiometric cells of 162 atoms, with no surface and no hydrogen of their own. A learned potential cooled each from a melt, at 10 K/ps from 1,900 to 700 K, at no pressure. 1 more of this film's cells was dropped for beginning to crystallise. r²SCAN relaxed the cells to zero pressure, though a cube keeps a shear stress of about 1 GPa, and aged them: it put a vacancy (neutral, and +2) or a proton at each O, or a hydride beside each metal atom, relaxed, undid that and relaxed again, and kept any form that was over 0.04 eV lower with no O–O or metal–metal bond. A wider search can still find lower ones. A sputtered or ALD film isn't made so, and its structure may differ.", "known_errors": "Against PySCF's r²SCAN with all electrons in 11 small molecules, the gradients at In, Ga and Zn were on average 10 to 12% too small with the usual potentials, and 2 to 4% with semicore ones, which free the next s and p shells. With either they were about 4% too small at O, and 3% too large at H. In four cells of amorphous InGaZnO₄, semicore potentials raised In's by 10%, Ga's by 9% and Zn's by 4%. No value here is corrected for that. In five defects' cells with the usual potentials, a cutoff of 600 eV or four k-points moved an element's in r²SCAN by under 1% on average. No larger cell was tried, and no second code has repeated a film.", "lab_check": "Against seven measured couplings of Zn, Ga and O in crystalline oxides and hydroxides, r²SCAN's median miss was 20%, which misses our bar of 15%, LAK's 20% and HSE06's 18%. r²SCAN's were 20 to 26% too small at three Ga, 43% at the one Zn, and up to 17% too large at three O. With semicore potentials, which we tried afterwards, its median miss was 18%. We found none at In or H, or in a film.", "series": "Quadrupole couplings: added H atoms in amorphous In–Ga–Zn oxide (In:Ga:Zn = 5:1:6)", "cell": {"name": "cell 6, site 133", "atoms_with_no_defect": "In30 Ga6 Zn36 O90", "side_Å": 12.75, "film's_density_g/cm³": 6.14}, "charge": "−1", "hydrogen_is": "H on metal", "atoms_within_4_Å_of_the_defect_or_described_below,_by_their_numbers_in_this_cell,_xyz_in_Å": "H 162: 0.00 0.00 0.00; In 9: -0.41 -1.69 0.35; In 16: 1.63 0.49 -0.84; O 147: -1.01 1.92 0.32; O 76: 0.89 -0.88 -2.22; O 133: 0.17 -1.10 2.37; O 113: -2.55 -0.92 0.69; In 7: -2.62 0.88 -0.52; O 144: 0.54 1.71 -2.18; O 136: 2.40 1.52 0.79; O 142: 2.76 -1.09 0.53; O 152: -2.02 -0.10 -2.29; Ga 35: -0.41 0.26 -3.09; O 127: 1.15 -3.10 -0.41; O 93: -1.71 -2.72 -1.14; In 20: 2.24 -0.91 2.53; In 15: -0.55 3.33 -1.09; Zn 61: -1.53 2.64 1.99; In 19: -0.18 0.62 3.72; O 155: -2.20 0.96 3.13; O 81: -1.31 -3.43 1.46", "about_this_form": ["This form came from a search for H on metal, which usually isn't the lowest at this charge: in r²SCAN a hydroxyl beside a metal–metal bond is often lower.", "The film doesn't go back once this defect is undone, so its changes include a lasting rearrangement."], "nuclei": [{"nucleus": "²H of atom 162", "is": "an H on metal", "neighbours_(and_how_many_O_each_metal_has)": "In at 1.77 Å (5 O), In at 1.90 Å (5 O); nearest O at 2.20 and 2.55 Å", "C_Q_MHz": {"r²SCAN": 0.066, "LAK": 0.068, "HSE06": 0.068}, "η": {"r²SCAN": 0.3, "LAK": 0.31, "HSE06": 0.3}}, {"nucleus": "¹⁷O of atom 76", "is": "the most changed O within 4 Å", "neighbours_(and_how_many_O_each_metal_has)": "Ga at 1.94 Å (5 O), In at 2.04 Å (6 O), In at 2.09 Å (5 O)", "from_the_defect_Å": 2.55, "in_the_perfect_film": "In at 2.09 Å (5 O), In at 2.12 Å (5 O), Ga at 2.16 Å (5 O), In at 2.23 Å (6 O)", "moved_from_there_Å": 0.83, "in_the_perfect_film_in_r²SCAN": {"C_Q_MHz": -2.09, "η": 0.21}, "C_Q_MHz": {"r²SCAN": 5.1, "LAK": 4.74, "HSE06": 5.34}, "η": {"r²SCAN": 0.53, "LAK": 0.57, "HSE06": 0.52}}, {"nucleus": "¹¹⁵In of atom 9", "is": "the nearest metal to an H on metal", "neighbours": "O at 2.18, 2.23, 2.24, 2.25 and 2.30 Å; H at 1.77 Å; nearest metal Zn at 2.96 Å", "from_the_defect_Å": 1.77, "in_the_perfect_film": "O at 2.10, 2.20, 2.22, 2.23, 2.25 and 2.25 Å; nearest metal Zn at 3.04 Å", "moved_from_there_Å": 0.1, "in_the_perfect_film_in_r²SCAN": {"C_Q_MHz": -138, "η": 1.0}, "C_Q_MHz": {"r²SCAN": -229, "LAK": -231, "HSE06": -239}, "η": {"r²SCAN": 0.43, "LAK": 0.43, "HSE06": 0.43}}], "other_atoms_within_4_Å": {"columns": "the atom (and its neighbours), its distance from the defect in Å, C_Q in MHz in the perfect film in r²SCAN, the same here in r²SCAN, LAK and HSE06, and η here in r²SCAN", "rows": ["In 16 (5 O and 1 H, was 5 O) 1.90 -415 -269 -265 -286 0.31", "O 147 (In2Zn, was In3Zn) 2.20 1.03 3.95 3.79 4.14 0.24", "O 133 (In3) 2.62 4.58 3.94 3.66 4.19 0.20", "O 113 (In4) 2.80 3.14 3.08 2.87 3.30 0.48", "In 7 (6 O) 2.81 -63 -112 -111 -118 0.23", "O 144 (In3Ga) 2.83 -2.07 -1.61 -1.56 -1.66 0.39", "O 136 (In3, was In4) 2.95 3.51 4.13 3.73 4.42 0.43", "O 142 (In4, was In3) 3.01 2.80 -2.88 -2.80 -2.96 0.83", "O 152 (InGaZn) 3.06 5.31 5.77 5.46 5.95 0.45", "Ga 35 (5 O) 3.13 16.7 -8.9 -8.9 -9.2 0.74", "O 127 (In3Zn) 3.33 3.20 3.23 3.07 3.39 0.90", "O 93 (In3Zn) 3.41 -1.98 -2.12 -1.99 -2.30 0.67", "In 20 (5 O, was 6 O) 3.50 249 195 192 206 0.51", "In 15 (5 O) 3.55 207 -191 -191 -202 0.95", "Zn 61 (5 O) 3.64 -22.5 -29.5 -29.9 -30.9 0.83", "In 19 (6 O) 3.77 -202 -189 -189 -198 0.46", "O 155 (In2Zn2) 3.95 -2.50 2.55 2.40 2.69 0.93", "O 81 (In2GaZn) 3.96 3.49 3.66 3.50 3.77 0.72"]}, "run_times": ["r²SCAN ground state, with core levels and field gradients, in VASP, 2 runs (162 to 163 atoms): 601 to 634 s each on 16 vCPUs (AMD EPYC, Intel Xeon).", "LAK ground state, with core levels and field gradients, in VASP (163 atoms): 541 s on 16 vCPUs (AMD EPYC).", "HSE06 ground state, with core levels and field gradients, in VASP (163 atoms): 3,430 s on 16 vCPUs (AMD EPYC)."]}